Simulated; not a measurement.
{"formula": "K3Na2RhF9", "space_group": "C2/m", "property": "magnetic ground state among collinear orders", "method": {"name": "r²SCAN", "program": "dft", "known_error": "On insulators without a U in our tests, it told rightly whether a magnet has a net moment or is an antiferromagnet in 124 of 135, missed measured ordered moments by 0.4 μB on average, and gave an order to 9 of 22 that really have none. Its competing phases and elements may have used any of our builds. Put on one zero, their energies agreed within 0.13 meV per atom in nine of ten, but about one magnetic run in fifty ended in another state."}, "notes": ["The moments are spins alone, and a site's is that within a sphere whose radius is about 0.4 of its atom's shortest bond. That holds only a third to three quarters of a 4d or 5d ion's spin.", "A label such as F4 counts that element's sites, in the structure's order."], "caution": "Some of these results are doubtful; see the notes after them.", "values": {"magnetic_order": "antiferromagnetic", "kind_of_order_is_decided_in_this_method": false, "net_moment_μB_per_formula_unit": 0.0, "site_moments_μB": {"Rh": [0.58, -0.58], "F4": [0.06, -0.06]}, "list_of_orders_from_another_structure_or_filling": [{"order": "the ground state's order (spins opposed in half of the Rh–Rh pairs at 5.97 Å, all at 6.02 Å and none at 7.39 Å)", "energy_meV_per_magnetic_atom": -0.5}, {"order": "parallel spins", "energy_meV_per_magnetic_atom": 0}, {"order": "spins opposed in all of the Rh–Rh pairs at 5.97 Å, none at 6.02 Å and all at 7.39 Å", "energy_meV_per_magnetic_atom": 0.0}, {"order": "spins opposed in none of the Rh–Rh pairs at 5.97 Å, none at 6.02 Å and all at 7.39 Å", "energy_meV_per_magnetic_atom": 0.0}]}, "structure": {"cell": {"a": 10.313, "b": 6.016, "c": 7.394, "beta": 90.57}, "sites": [["K", "2a", 0, 0, 0], ["K", "4i", 0.3296, 0, 0.7392], ["Na", "4i", 0.3337, 0, 0.1736], ["Rh", "2c", 0, 0, 0.5], ["F", "2b", 0, 0.5, 0], ["F", "4e", 0.25, 0.25, 0], ["F", "4i", 0.1726, 0, 0.3921], ["F", "8j", 0.0547, 0.2232, 0.6657]], "relaxed_in": "r²SCAN", "starting_structure": "a calculated one from the Alexandria database"}, "ground_state": {"method": "r²SCAN", "program": "dft", "energy_above_hull_meV_per_atom": 39}, "notes_on_the_results": {"notes": ["By their coarse meshes of k-points, the list's energies can be several meV off.", "The runs in the list of orders had another structure, spin state or filling of the orbitals than the ground state, so their energies don't measure the coupling of its spins.", "The lowest orders that were compared lie within 1 meV per magnetic atom of each other, so in this method the crystal would order only below about 10 K, if at all, unless other pairs of spins couple more strongly.", "The crystal's relaxation began in space group P-3m1 with 15 atoms in the primitive cell, and didn't keep that symmetry.", "The magnetic order is undecided, since the lowest states are too close to rank with confidence. One of them has a net moment of 1.0 μB per formula unit, and the values are for another. Spins are opposed in half of the Rh–Rh pairs at 5.97 Å and in all at 6.02 Å. The spins form alternating (110) layers, 5.2 Å apart.", "This is the lowest state found from 12 collinear starts. The list's distances and energies, per Rh, are from rougher runs with fewer k-points, on one structure close to the final one. With the two compared states relaxed and with the full k-points, this state lies 0.5 meV per Rh below parallel spins. The list leaves out further states, from 0.0 up.", "The starting structure's symmetry leaves electrons in a partly filled degenerate level, so strains that split it were tried too, and led to this state.", "Parallel spins gain 131 meV per Rh on leaving the crystal's symmetry, under which the electrons share a degenerate level's orbitals equally. That comes from filling some of those orbitals rather than others, together with the distortion, and mostly from the filling if the atoms hardly move. The comparison of the orders allows for it.", "Without a U, the gap in r²SCAN of a compound with moments on an open d shell can be several times too narrow.", "The ground state leaves out spin–orbit coupling, which is strong on Rh, and can change or remove the moments, and with them the order and any gap."]}}